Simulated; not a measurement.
{"formula": "Na2TlSbF6", "space_group": "R3", "property": "orbital make-up of the electronic states", "method": {"name": "r²SCAN, with Löwdin's projections of the states", "program": "our DFT code", "known_error": "In our tests on 61 crystals, our DFT code and VASP agreed within 0.05 eV on a centre and 1 point on a share nine times in ten, but another choice of orbitals often changes a share by 10 to 60% of itself, and typically moves a centre by 0.1 eV, or by 0.3 for an early metal's d and 0.7 for a metal's p."}, "notes": ["Our DFT code projects the states on free atoms' orbitals, made orthogonal by Löwdin's method, and our own script averages over energy, so counts and shares are approximate.", "A shell's centre is the mean energy of the middle 80% of its filled states, over all its element's atoms, and its marks are the means around their 10% and 90% points. Its count includes its share of the bonds, so a formally empty shell has one too.", "What a shell has below the lowest energy that is counted, as in the 2s bands of N, O and F, is left out, so its count can be short.", "Energies are from the valence-band top, and states are counted down to −12 eV, or −17 for Tl 6s and Sb 5s. A shell may have gaps between its marks, so its centre is a mean and needn't be a level. Weight in a distant band can pull a mark far out, and the centre too.", "The shares of the highest filled and the lowest empty state are means over any states that are degenerate with them. Those within 0.3 eV can differ, since a flatter band nearby can outweigh that state.", "The rest of the states lies in shells that aren't named, such as most elements' outer s, or in no orbital, as between the atoms. Most metals' empty p shells aren't projected on, so their neighbours' counts and shares take in part of that weight.", "These states are calculated without spin–orbit coupling, which would split Sb 5p and Tl 6p.", "The remaining notes are on the crystal's structure and ground state.", "Without spin–orbit coupling, the gap in r²SCAN of a halide of Tl or Pb is typically about 10% too narrow.", "With spin–orbit coupling a gap in r²SCAN is usually too narrow, so it needn't be nearer the real one than the gap without."], "caution": "The crystal's structure or ground state is in some doubt; see the notes after the results.", "structure": {"cell": {"a": 6.194, "c": 14.801}, "sites": [["Na", "3a", 0, 0, 0], ["Na", "3a", 0, 0, 0.4799], ["Tl", "3a", 0, 0, 0.2486], ["Sb", "3a", 0, 0, 0.6993], ["F", "9b", -0.0344, 0.3495, 0.7261], ["F", "9b", 0.0564, 0.7925, 0.6039]], "relaxed_in": "r²SCAN", "starting_structure": "a calculated one from the Alexandria database"}, "values": {"filled_shells": {"Tl 6s": {"electrons_per_atom": 1.9, "centre_eV": -2.25, "lower_mark_eV": -4.9, "upper_mark_eV": -0.5}, "Tl 6p": {"electrons_per_atom": 0.4, "centre_eV": -2.98, "lower_mark_eV": -4.6, "upper_mark_eV": -0.5}, "Sb 5s": {"electrons_per_atom": 1.6, "centre_eV": -5.51, "lower_mark_eV": -8.3, "upper_mark_eV": -0.1}, "Sb 5p": {"electrons_per_atom": 1.2, "centre_eV": -4.01, "lower_mark_eV": -5.1, "upper_mark_eV": -0.3}, "F 2p": {"electrons_per_atom": 5.7, "centre_eV": -3.14, "lower_mark_eV": -5.0, "upper_mark_eV": -1.8}}, "shares_within_0.3_eV_of_the_valence_band_top_percent": {"F 2p": 56, "Sb 5s": 24, "Sb 5p": 9, "Tl 6s": 7, "Tl 6p": 2, "the rest": 2}, "shares_within_0.3_eV_of_the_conduction_band_bottom_percent": {"Tl 6p": 38, "Sb 5p": 28, "F 2p": 10, "Sb 5s": 1, "the rest": 22}, "shares_of_the_highest_filled_state_percent": {"F 2p": 52, "Sb 5s": 20, "Tl 6s": 17, "Sb 5p": 8, "Tl 6p": 2, "the rest": 2}, "shares_of_the_lowest_empty_state_percent": {"Tl 6p": 37, "Sb 5p": 28, "F 2p": 10, "Sb 5s": 1, "the rest": 24}}, "ground_state": {"method": "r²SCAN", "program": "our DFT code", "energy_above_hull_meV_per_atom": 39, "magnetic_order": "none"}, "notes_on_the_results": {"notes": ["The remaining notes are on the crystal's structure and ground state.", "The crystal's relaxation moved far from the starting structure."]}, "run_times": {"this_property": ["Our DFT code, r²SCAN single point with density of states (10 atoms, 5×5×5 k-mesh, 11×11×11 k-mesh for the density of states): 19 s on 16 vCPUs (Intel Xeon)."]}}